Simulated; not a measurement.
{"formula": "GeI3Br", "space_group": "Pmn2_1", "property": "orbital make-up of the electronic states", "method": {"name": "r²SCAN+rVV10, with Löwdin's projections of the states", "program": "our DFT code", "known_error": "In our tests on 61 crystals, our DFT code and VASP agreed within 0.05 eV on a centre and 1 point on a share nine times in ten, but another choice of orbitals often changes a share by 10 to 60% of itself, and typically moves a centre by 0.1 eV, or by 0.3 for an early metal's d and 0.7 for a metal's p."}, "notes": ["Our DFT code projects the states on free atoms' orbitals, made orthogonal by Löwdin's method, and our own script averages over energy, so counts and shares are approximate.", "A shell's centre is the mean energy of the middle 80% of its filled states, over all its element's atoms, and its marks are the means around their 10% and 90% points. Its count includes its share of the bonds, so a formally empty shell has one too.", "Energies are from the valence-band top, and states are counted down to −17 eV. A shell may have gaps between its marks, so its centre is a mean and needn't be a level. Weight in a distant band can pull a mark far out, and the centre too.", "The shares of the highest filled and the lowest empty state are means over any states that are degenerate with them. Those within 0.3 eV can differ, since a flatter band nearby can outweigh that state.", "The rest of the states lies in shells that aren't named, such as most elements' outer s, or in no orbital, as between the atoms.", "These states are calculated without spin–orbit coupling, which would split Br 4p and I 5p.", "The remaining notes are on the crystal's structure and ground state.", "With spin–orbit coupling a gap in r²SCAN+rVV10 is usually too narrow, so it needn't be nearer the real one than the gap without."], "caution": "The crystal's structure or ground state is in some doubt; see the notes after the results.", "values": {"filled_shells": {"Ge 4s": {"electrons_per_atom": 1.3, "centre_eV": -9.42, "lower_mark_eV": -14.3, "upper_mark_eV": -7.6}, "Ge 4p": {"electrons_per_atom": 2.2, "centre_eV": null, "lower_mark_eV": null, "upper_mark_eV": -3.0}, "I 5p": {"electrons_per_atom": 5.1, "centre_eV": -1.51, "lower_mark_eV": -3.9, "upper_mark_eV": -0.4}, "Br 4p": {"electrons_per_atom": 5.2, "centre_eV": -2.25, "lower_mark_eV": -4.5, "upper_mark_eV": -1.0}}, "shares_within_0.3_eV_of_the_valence_band_top_percent": {"I 5p": 98, "Br 4p": 1}, "shares_within_0.3_eV_of_the_conduction_band_bottom_percent": {"I 5p": 51, "Ge 4s": 31, "Br 4p": 12, "Ge 4p": 1, "the rest": 6}, "shares_of_the_highest_filled_state_percent": {"I 5p": 100}, "shares_of_the_lowest_empty_state_percent": {"I 5p": 53, "Ge 4s": 29, "Br 4p": 9, "Ge 4p": 2, "the rest": 7}}, "structure": {"cell": {"a": 8.488, "b": 7.155, "c": 6.809}, "sites": [["Ge", "2a", 0, 0.1678, 0], ["I", "2a", 0, 0.836, 0.1157], ["I", "4b", 0.2394, 0.3327, 0.13], ["Br", "2a", 0, 0.1861, 0.6615]], "relaxed_in": "r²SCAN+rVV10", "starting_structure": "a calculated one from the Open Quantum Materials Database"}, "ground_state": {"method": "r²SCAN+rVV10", "program": "our DFT code", "energy_above_hull_meV_per_atom": 19, "magnetic_order": "none"}, "notes_on_the_results": {"notes": ["Part of Ge 4p lies far down, among the s bands, which pull its lower mark down to −12.7 eV, and can pull its centre too, which comes out at −5.38 eV, so neither is given as a value.", "The remaining notes are on the crystal's structure and ground state.", "The crystal's relaxation began in space group P1 with 10 atoms in the primitive cell, and ended within 0.03 Å of the higher symmetry of space group Pmn2_1.", "In our tests on crystals of molecules, so narrow a gap in r²SCAN+rVV10 was typically 25 to 40% narrower than HSE06's, which may itself be too narrow."]}, "run_times": {"this_property": ["Our DFT code, r²SCAN+rVV10 single point with density of states (10 atoms, 48 k-points, 448-point k-mesh for the density of states): 1.8 min on 16 vCPUs (Intel Xeon)."]}}